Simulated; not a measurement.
{"formula": "SrYAuS3", "space_group": "Cmcm", "property": "elastic stiffness", "method": {"name": "r²SCAN, from the stresses under strains of about 1% with the atoms relaxed, at 0 K", "program": "dft", "known_error": "In our tests of r²SCAN on semiconductors and insulators without moments, the bulk modulus was typically 6% from the measured one (167 crystals), and the shear modulus 4%, mostly too high (57)."}, "notes": ["The constants are the independent ones, in Voigt's notation, with x along a and y in the plane of a and b.", "The first three moduli are a polycrystal's, as Hill's means of Reuss's and Voigt's bounds, and they give the sound speeds and the Debye temperature. The hydrostatic bulk modulus is a single crystal's, in the limit of zero pressure. The minimum conductivity is Cahill's estimate of what vibrations alone would carry in the same solid fully disordered, at high temperature, and isn't the crystal's.", "An elastically stable crystal can still have unstable vibrations.", "The values leave out spin–orbit coupling.", "The remaining notes are on the crystal's structure and ground state.", "The gap in r²SCAN is typically 20 to 30% too narrow, by our tests."], "caution": "Some of these results are doubtful; see the notes after them.", "values": {"bulk_modulus_GPa": 59.7, "shear_modulus_GPa": 17.4, "young_modulus_GPa": 47.6, "poisson_ratio": 0.37, "elastically_stable": true, "elastic_constants_GPa": {"C11": 128, "C12": 42.7, "C13": 29.7, "C22": 92.9, "C23": 36.1, "C33": 103, "C44": 1.7, "C55": 26.8, "C66": 39.0}, "density_g_per_cm3": 5.68, "hydrostatic_bulk_modulus_GPa": 59.3, "bulk_modulus_bounds_GPa": [59.3, 60.1], "shear_modulus_bounds_GPa": [7.0, 27.9], "universal_anisotropy_index": 15, "bulk_over_shear_modulus": 3.43, "young_moduli_along_x_y_z_GPa": [106, 71.5, 87.8], "linear_compressibilities_along_x_y_z_per_TPa": [4.25, 6.4, 6.22], "longitudinal_sound_speed_km_per_s": 3.82, "transverse_sound_speed_km_per_s": 1.75, "mean_sound_speed_km_per_s": 1.97, "debye_temperature_K": 207, "minimum_lattice_thermal_conductivity_W_per_m_K": 0.51}, "structure": {"cell": {"a": 4.013, "b": 13.273, "c": 10.311}, "sites": [["Sr", "4c", 0, 0.2484, 0.25], ["Y", "4a", 0, 0, 0], ["Au", "4c", 0, 0.5347, 0.25], ["S", "4c", 0, 0.9135, 0.25], ["S", "8f", 0, 0.3597, 0.5542]], "relaxed_in": "r²SCAN", "starting_structure": "a calculated one from the Open Quantum Materials Database"}, "ground_state": {"method": "r²SCAN", "program": "dft", "energy_above_hull_meV_per_atom": 90, "magnetic_order": "none"}, "notes_on_the_results": {"notes": ["The crystal is so anisotropic that its polycrystal's shear modulus, and what follows from that, is only a rough guide."]}, "run_times": {"this_property": ["r²SCAN relaxation in a fixed cell for the elastic constants, 7 runs (12 atoms, 80 k-points): from 9 s (3 steps) to 18 s (7 steps) on 16 vCPUs (AMD EPYC), summing to 86 s."]}}